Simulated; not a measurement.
{"formula": "TiCuAuAl", "space_group": "F-43m", "property": "relaxed structure and formation energy", "method": {"name": "r²SCAN", "program": "our DFT code", "known_error": "On alloys and other crystals with few anions or none in our tests, it missed measured formation enthalpies by 0.05 eV per atom and volumes by 1.5% on average. Its competing phases and elements may have used any of our builds. Put on one zero, their energies agreed within 0.13 meV per atom in nine of ten, but about one magnetic run in fifty ended in another state."}, "notes": ["A learned potential took the relaxation's first steps, and DFT finished it. No distortion of lower symmetry was looked for, except any that an order of spins or orbitals brings, so the crystal may be unstable against one.", "The values with spin–orbit coupling rest on a further run, with no atom moved. All the others leave it out. In our tests on six compounds, our DFT code and VASP differed by 0.01 eV per atom on average in the coupling's effect on the formation energy.", "The hull is built from a list of measured and predicted phases of these elements, in the same method. Most of those were relaxed by a learned potential and then loosely by DFT, which in a few left the potential's cell as it was.", "In our tests the cohesive energies of 22 transition metals missed by 0.4 eV per atom on average, and a compound carries its elements' errors in proportion.", "The states at the Fermi level are averaged over about 0.1 eV.", "The formation energy is relative to ω-Ti (lower in r²SCAN than its usual form), fcc Cu, fcc Au and fcc Al.", "Our list of phases has no other structure of this formula, so none was compared."], "values": {"formation_energy_eV_per_atom": -0.384, "energy_above_hull_meV_per_atom": 46, "cohesive_energy_eV_per_atom": 4.28, "band_gap_eV": 0.0, "states_at_fermi_level_per_eV_per_atom": 0.46, "unenhanced_sommerfeld_coefficient_mJ_per_K2_per_mol_of_atoms": 1.08, "density_g_per_cm3": 9.26, "volume_Å3_per_atom": 15.03, "magnetic_order": "none", "formation_energy_with_spin_orbit_eV_per_atom": -0.409, "band_gap_with_spin_orbit_eV": 0.0, "states_at_fermi_level_with_spin_orbit_per_eV_per_atom": 0.45, "dimensions_of_bonding": 3, "is_polar": false, "nearest_neighbours_Å": {"Au–Al": 2.69, "Ti–Cu": 2.69}, "neighbours": {"Ti": "4 Cu at 2.69 Å, 4 Au at 2.69 Å and 6 Al at 3.11 Å", "Cu": "4 Ti at 2.69 Å, 4 Al at 2.69 Å and 6 Au at 3.11 Å", "Au": "4 Al at 2.69 Å, 4 Ti at 2.69 Å and 6 Cu at 3.11 Å", "Al": "4 Au at 2.69 Å, 4 Cu at 2.69 Å and 6 Ti at 3.11 Å"}, "lowest_mixture_of_other_formulas": [{"formula": "TiAuAl", "space_group": "P6_3/mmc", "share_of_atoms": 0.45, "formation_energy_eV_per_atom": -0.555, "structure_is_from": "the Materials Project"}, {"formula": "Cu3Al", "space_group": "Pmmn", "share_of_atoms": 0.2, "formation_energy_eV_per_atom": -0.199, "structure_is_from": "the Materials Project"}, {"formula": "Cu2TiAl", "space_group": "Fm-3m", "share_of_atoms": 0.2, "formation_energy_eV_per_atom": -0.337, "structure_is_from": "the Materials Project"}, {"formula": "TiAu2", "space_group": "Cmcm", "share_of_atoms": 0.15, "formation_energy_eV_per_atom": -0.489, "structure_is_from": "our own calculations"}], "energy_above_that_mixture_meV_per_atom": 46}, "structure": {"cell": {"a": 6.219}, "sites": [["Ti", "4a", 0, 0, 0], ["Cu", "4c", 0.25, 0.25, 0.25], ["Au", "4d", 0.75, 0.75, 0.75], ["Al", "4b", 0.5, 0.5, 0.5]], "relaxed_in": "r²SCAN", "before_relaxation": {"source": "a calculated one from the Open Quantum Materials Database", "space_group": "F-43m", "cell": {"a": 6.256}, "sites": [["Ti", "4a", 0, 0, 0], ["Cu", "4c", 0.25, 0.25, 0.25], ["Au", "4d", 0.75, 0.75, 0.75], ["Al", "4b", 0.5, 0.5, 0.5]]}}, "notes_on_the_results": {"notes": ["No lower state came from starting with parallel or opposed spins."]}, "run_times": {"relaxation_and_ground_state": ["The learned potential PET-MAD, first guess at the structure, which DFT may not use (4 atoms): 9 s on 4 vCPUs (AMD EPYC).", "Our DFT code, r²SCAN single point, 7 runs: from 4 s (4 atoms, 8×8×8 k-mesh, light settings) to 17 s (8 atoms, 256 k-points, spin-polarised, light settings) on 4 vCPUs (AMD EPYC), summing to 60 s.", "Our DFT code, r²SCAN relaxation, 2 runs (4 atoms, 4 steps): 8 s (9×9×9 k-mesh) and 14 s (15×15×15 k-mesh) on 4 vCPUs (AMD EPYC).", "Our DFT code, r²SCAN single point with band energies (4 atoms, 9×9×9 k-mesh, bands at 132 k-points): 8 s on 4 vCPUs (AMD EPYC).", "Our DFT code, r²SCAN single point with density of states (4 atoms, 13×13×13 k-mesh): 10 s on 4 vCPUs (AMD EPYC).", "Our DFT code, r²SCAN+SOC single point with density of states (4 atoms, 13×13×13 k-mesh): 9 s on 16 vCPUs (AMD EPYC).", "Together these used 9.7 vCPU-minutes."]}}